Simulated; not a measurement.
{"formula": "Ni2Pt4Cu3", "space_group": "C2/m", "property": "magnetic moments under pressure", "method": {"name": "r²SCAN, from cells of slightly less and more volume with the shape and atoms relaxed, at 0 K", "program": "dft", "known_error": "In our tests of r²SCAN on three strongly magnetic metals, the net moment's fall with pressure was within 12% of the measured one in two of them, but three times too small in YFe₂, and in 29 crystals whose d ln m/d ln V was 1 or more, another meta-GGA found no magnetic order in half, and typically differed by a factor of two in the rest."}, "notes": ["The values leave out spin–orbit coupling.", "The remaining notes are on the crystal's structure and ground state.", "r²SCAN can give a metal moments that are too large, or that the real one lacks, and can choose the wrong order."], "structure": {"cell": {"a": 8.152, "b": 3.812, "c": 7.918, "beta": 105.76}, "sites": [["Ni", "4i", 0.3323, 0, 0.7752], ["Pt", "4i", 0.005, 0, 0.3338], ["Pt", "4i", 0.334, 0, 0.1129], ["Cu", "2a", 0, 0, 0], ["Cu", "4i", 0.3341, 0, 0.4492]], "relaxed_in": "r²SCAN", "starting_structure": "a calculated one from the Alexandria database"}, "values": {"log_moment_slope_with_log_volume": 1.0, "hydrostatic_bulk_modulus_GPa": 210}, "ground_state": {"method": "r²SCAN", "program": "dft", "energy_above_hull_meV_per_atom": 24, "magnetic_order": "ferromagnetic"}, "notes_on_the_results": {"notes": ["With 2% less and more volume (steps of 0.02 in ln V), and the shape and atoms relaxed, in the same magnetic order, the pressure changes by +4.43 and −3.98 GPa, which is a bulk modulus of 210 GPa. Each 1% of volume changes a by 0.38%, b by 0.29% and c by 0.37%, and the angles too.", "The integral of the spin density's size, which is 0.36 μB per atom, changes by −2.01% when squeezed and by +1.97% when stretched, so d ln m/d ln V is 1.00. The net moment changes by −0.051 and +0.052 μB per formula unit."]}, "run_times": {"this_property": ["r²SCAN relaxation in a fixed cell, 9 runs (9 atoms, 768 k-points, spin-polarised): from 49 s (2 steps) to 86 s (3 steps) on 16 vCPUs (Intel Xeon), summing to 10 min."]}}